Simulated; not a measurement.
{"formula": "Ca(H2PO2)2", "space_group": "C2/c", "property": "large polarons", "method": {"name": "r²SCAN+rVV10, by Fröhlich's model and Feynman's solution of it, from the band masses, the Born charges and the vibrations at Γ, with the response to a field in r²SCAN", "program": "dft", "known_error": "In our tests on six simple semiconductors and halides, the electrons' coupling lay within 20% of the value that follows from measurements in five (listed by Devreese, arXiv:cond-mat/0004497) and was half of it in CuCl (whose measured phonon we took from memory), and holes, edges of d or f bands and compounds of Pb, Bi or Po weren't tested."}, "notes": ["Masses are in electron masses, at the polar phonons' energy from each band edge, and α is the Fröhlich coupling. The model leaves out short-range forces, which can trap a carrier whatever its α.", "Here k is in the reciprocal vectors of the cell that is given.", "The remaining notes are on the crystal's structure and ground state.", "The gap in r²SCAN+rVV10 is typically 20 to 30% too narrow, by our tests."], "caution": "Some of these results are doubtful; see the notes after them.", "values": {"electron_frohlich_coupling": 5.53, "electron_polaron_binding_meV": null, "electron_polaron_mass_m_e": null, "hole_frohlich_coupling": 6.22, "hole_polaron_binding_meV": null, "hole_polaron_mass_m_e": null, "mean_longitudinal_polar_phonon_meV": 50}, "structure": {"cell": {"a": 14.968, "b": 5.665, "c": 6.483, "beta": 102.4}, "sites": [["Ca", "4e", 0, 0.1712, 0.25], ["H", "8f", 0.1735, 0.2211, 0.9357], ["H", "8f", 0.2239, 0.3104, 0.6473], ["P", "8f", 0.1439, 0.3113, 0.7296], ["O", "8f", 0.0768, 0.1326, 0.6075], ["O", "8f", 0.1114, 0.439, 0.2406]], "relaxed_in": "r²SCAN+rVV10", "starting_structure": "a calculated one from the Materials Project"}, "ground_state": {"method": "r²SCAN+rVV10", "program": "dft", "energy_above_hull_meV_per_atom": 52, "magnetic_order": "none"}, "notes_on_the_results": {"notes": ["ε∞ is 2.53 and ε₀ is 5.01, and 1/ε∞ − 1/ε₀, as a mean over directions, is 0.194. The longitudinal polar modes that screen most lie between 21 and 151 meV. One mean stands for them only roughly.", "Electrons, at Γ: the conductivity mass is 2.6, and α uses ⟨√m⟩² = 2.8. Summed over the polar modes, α is 5.53, and with a mean phonon of 51 meV the length √(ħ/2mω) is 5.1 Å. The polaron is bound by 311 meV, and its mass is 25. With the band's anisotropy, the coupling is taken to add to the polaron's mass as α = 6.51 would in a round band. By direction and band, the masses run from about 1.5 to 4.9 or more, so one mass stands for them only roughly. The polaron's binding and mass count as no value, since so strongly coupled a carrier may well trap itself and hop, which a large polaron's model doesn't describe.", "Holes, at the zone-boundary point k = (1, 0, 0): the conductivity mass is 2.9, and α uses ⟨√m⟩² = 3.3. Summed over the polar modes, α is 6.22, and with a mean phonon of 50 meV the length √(ħ/2mω) is 4.8 Å. The polaron is bound by 351 meV, and its mass is 56. With the band's anisotropy, the coupling is taken to add to the polaron's mass as α = 7.38 would in a round band. By direction and band, the masses run from about 1.4 to 7.6 or more, so one mass stands for them only roughly. The polaron's binding and mass count as no value, since so strongly coupled a carrier may well trap itself and hop, which a large polaron's model doesn't describe."]}, "run_times": {"this_property": ["r²SCAN+rVV10 finite-difference Γ-point phonons with their ground state (22 atoms, 48 k-points): 94 s on 16 vCPUs (AMD EPYC).", "r²SCAN DFPT permittivity and Born charges with their ground state (22 atoms, 48 k-points, further k-points of its own for the field's response): 11 s on 16 vCPUs (AMD EPYC).", "r²SCAN+rVV10 single point with band energies, 2 runs (22 atoms, 48 k-points, bands at 105 k-points): 10 to 11 s each on 16 vCPUs (AMD EPYC).", "Together these used 34 vCPU-minutes."]}}